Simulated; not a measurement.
{"material": "Ba₀.₅Sr₀.₅Hf₀.₅Sn₀.₅O₃/Ba₀.₅Sr₀.₅ZrO₃ on Ba₀.₅Sr₀.₅Hf₀.₅Sn₀.₅O₃(001)", "family": "junctions of perovskite oxides", "design": {"substrate": "Ba0.5Sr0.5Hf0.5Sn0.5O3", "face": "001", "first": "Ba0.5Sr0.5Hf0.5Sn0.5O3", "second": "Ba0.5Sr0.5ZrO3"}, "junction": "Ba₀.₅Sr₀.₅Hf₀.₅Sn₀.₅O₃/Ba₀.₅Sr₀.₅ZrO₃ on Ba₀.₅Sr₀.₅Hf₀.₅Sn₀.₅O₃(001)", "structure": "perovskite", "substrate": "Ba₀.₅Sr₀.₅Hf₀.₅Sn₀.₅O₃", "face": "(001)", "method": {"program": "dft", "version": "0.2.0 for most permittivities and relaxations of superlattices", "settings": "PAW at 520 eV. Each layer is relaxed in r²SCAN as a strained bulk crystal. Its band edges are those of a dielectric-dependent hybrid, which is PBE0 with its share of exact exchange set once to the inverse of the layer's electronic permittivity in r²SCAN. r²SCAN adds the shifts from a finer k-mesh and from spin–orbit coupling. The potentials at the atoms of an r²SCAN superlattice line up the two layers, whose middles are held while the interfaces relax, and the barriers are the mean of its two interfaces'."}, "check_against_measurements": {"summary": "The barrier for holes was compared with five measured junctions (Schafranek et al., 2011; Treske et al., 2015; Baniecki et al., 2017; Kim et al., 2019; Hoffmann et al., 2026), which are too few for a verdict. Two of the five are photoemission values that their authors think 0.3 and 0.4 eV too small, and two more junctions were left out since laboratories disagree. Its mean error was 0.58 eV in a value, more than the measured values' mean size of 0.34 eV, and 0.43 eV in a change between two junctions, which beats predicting no change (0.73 eV) only through one of the five. Two barriers calculated as 1.1 eV were measured as 0.16 and 0.30 eV, and one calculated as −0.54 eV as 0.15 eV. HSE06, which hadn't been chosen beforehand, did better on the same five, with 0.37 eV in a value and 0.16 eV in a change. The barrier for electrons did worse than predicting no change, with a mean error of 1.2 eV on six junctions, whose values were derived from valence offsets and gaps, or from tunnelling fits that their authors call underestimates (Kim et al., 2017 and 2019; Cho et al., 2021). Alloys and the gaps are unchecked.", "properties": {"barrier for holes": {"bar": "missed, with too few cases, an error in a change of 0.43 eV, against a bar of 0.35 and 0.73 for predicting no change, and an error in a value of 0.58 eV, against a bar of 0.17", "least_change_taken_as_resolved": "0.75 eV"}}, "failed": {"barrier for electrons": "an error in a change of 0.83 eV, against a bar of 0.13 and 0.27 for predicting no change"}}, "warnings": "An alloy is one small ordered cell, the interfaces are undoped, and the atoms don't vibrate. Whether a layer could be grown, or would relax its strain, separate or take another structure, is untested. Each bulk layer keeps a centre of inversion, so a ferroelectric is calculated unpolarised. The superlattice's free planes can polarise. In five junctions with a titanate, barring their moves in the plane changed the r²SCAN line-up by up to 0.05 eV. Relaxed in the DFT code's r²SCAN, eleven alloys' lattice constants lay from 0.1% below to 0.8% above the interpolated ones, so an alloy's strains can be out by that much. Two B cations in equal amounts are in rock-salt order, whose gap may be far from a random alloy's. The layers share an AO plane at one interface and a BO₂ plane at the other, and the barriers are the mean of the two. Those planes leave no charge even where the cations' valences differ, so any electron gas is left out.", "definitions": "The barrier for electrons is the second layer's conduction edge less the first's, and that for holes is the first's valence edge less the second's. Of the four methods, the last is the result, and the only one that the check against measurements speaks of. The substrate only sets the lattice in the plane. Strain is positive under tension, against a lattice that in an alloy is interpolated linearly between calculated ones.", "barriers_from_the_first_layer_into_the_second_eV": {"r²SCAN": {"electrons": -1.007, "holes": 0.011}, "HSE06": {"electrons": -0.942, "holes": -0.034}, "dielectric-dependent hybrid": {"electrons": -0.983, "holes": -0.133}, "that hybrid with spin–orbit coupling": {"electrons": -0.992, "holes": -0.133}}, "calculated_alignment": "straddling (type I)", "layers": [{"material": "Ba₀.₅Sr₀.₅Hf₀.₅Sn₀.₅O₃", "is_an_ordered_model_of_an_alloy": true, "strains_along_the_cell_vectors_in_the_plane_percent": [0.0, 0.0], "principal_strains_in_the_plane_percent": [0.0, 0.0], "strain_along_the_growth_percent": 0.02, "mean_bonds_A": {"Hf–O": 2.072, "Sn–O": 2.061}, "mean_B_O_B_angles_degrees": {"in the plane": 170.6, "across the plane": 166.4}, "electronic_permittivity_r2scan": 4.07, "share_of_exact_exchange": 0.246, "orbitals_of_the_edges_r2scan": {"valence": {"O 2p": 0.996}, "conduction": {"O 2s": 0.28, "O 2p": 0.123, "Hf 5s": 0.006, "Hf 6s": 0.103, "Sn 5s": 0.252, "Ba 5s": 0.012, "Ba 6s": 0.11, "Sr 4s": 0.007, "Sr 5s": 0.106}}, "gap_eV": {"r²SCAN": 4.947, "HSE06": 5.908, "dielectric-dependent hybrid": 6.609, "that hybrid with spin–orbit coupling": 6.613}, "structure_before_relaxing_A": {"symbols": ["O", "O", "O", "O", "O", "O", "O", "O", "O", "O", "O", "O", "Hf", "Sn", "Sn", "Hf", "Ba", "Sr", "Ba", "Sr"], "cell": [[5.813, 0.0, 0.0], [0.0, 5.813, 0.0], [0.0, 0.0, 8.221]], "positions": [[1.307925, 1.598575, -0.205521], [4.214425, 1.307925, 0.205521], [1.598575, 4.505075, -0.205521], [4.505075, 4.214425, 0.205521], [0.290656, 0.0, 2.05525], [2.615844, 2.9065, 2.05525], [1.307925, 1.598575, 4.316021], [4.214425, 1.307925, 3.904979], [1.598575, 4.505075, 4.316021], [4.505075, 4.214425, 3.904979], [-0.290656, 0.0, 6.16575], [3.197156, 2.9065, 6.16575], [0.0, 0.0, 0.0], [2.9065, 2.9065, 0.0], [0.0, 0.0, 4.1105], [2.9065, 2.9065, 4.1105], [2.9065, 0.0, 2.05525], [0.0, 2.9065, 2.05525], [2.9065, 0.0, 6.16575], [0.0, 2.9065, 6.16575]]}, "structure_after_relaxing_A": {"symbols": ["O", "O", "O", "O", "O", "O", "O", "O", "O", "O", "O", "O", "Hf", "Sn", "Sn", "Hf", "Ba", "Sr", "Ba", "Sr"], "cell": [[5.813, 0.0, 0.0], [0.0, 5.813, 0.0], [0.000286, 0.000641, 8.222355]], "positions": [[1.367741, 1.548345, 7.985666], [4.306955, 1.40888, 0.003078], [1.506331, 4.404761, 8.219277], [4.445546, 4.265296, 0.236689], [0.14086, 0.200669, 2.061279], [2.700374, 2.771075, 2.049877], [1.357744, 1.540589, 4.347872], [4.314238, 1.399557, 4.105598], [1.499048, 4.414083, 4.116758], [4.455542, 4.273052, 3.874483], [5.672426, -0.200029, 6.161077], [3.112912, 3.042566, 6.172479], [-0.0, -0.0, 0.0], [2.9065, 2.9065, 0.0], [0.000143, 0.00032, 4.111178], [2.906643, 2.90682, 4.111178], [2.92547, -0.019143, 2.055467], [0.028342, 2.876463, 2.055454], [2.887816, 0.019784, 6.166889], [-0.028056, 2.937178, 6.166901]]}}, {"material": "Ba₀.₅Sr₀.₅ZrO₃", "is_an_ordered_model_of_an_alloy": true, "strains_along_the_cell_vectors_in_the_plane_percent": [-1.14, -1.14], "principal_strains_in_the_plane_percent": [-1.14, -1.14], "strain_along_the_growth_percent": 0.94, "mean_bonds_A": {"Zr–O": 2.094}, "mean_B_O_B_angles_degrees": {"in the plane": 162.1, "across the plane": 164.0}, "electronic_permittivity_r2scan": 4.37, "share_of_exact_exchange": 0.229, "orbitals_of_the_edges_r2scan": {"valence": {"O 2p": 0.996}, "conduction": {"O 2p": 0.02, "Zr 4d": 0.98}}, "gap_eV": {"r²SCAN": 3.951, "HSE06": 4.931, "dielectric-dependent hybrid": 5.493, "that hybrid with spin–orbit coupling": 5.488}, "structure_before_relaxing_A": {"symbols": ["O", "O", "O", "O", "O", "O", "O", "O", "O", "O", "O", "O", "Zr", "Zr", "Zr", "Zr", "Ba", "Sr", "Ba", "Sr"], "cell": [[5.813, 0.0, 0.0], [0.0, 5.813, 0.0], [0.0, 0.0, 8.372371]], "positions": [[1.307925, 1.598575, -0.209324], [4.214425, 1.307925, 0.209324], [1.598575, 4.505075, -0.209324], [4.505075, 4.214425, 0.209324], [0.29063, 0.0, 2.093093], [2.61587, 2.9065, 2.093093], [1.307925, 1.598575, 4.395509], [4.214425, 1.307925, 3.976862], [1.598575, 4.505075, 4.395509], [4.505075, 4.214425, 3.976862], [-0.29063, 0.0, 6.279278], [3.19713, 2.9065, 6.279278], [0.0, 0.0, 0.0], [2.9065, 2.9065, 0.0], [0.0, 0.0, 4.186185], [2.9065, 2.9065, 4.186185], [2.9065, 0.0, 2.093093], [0.0, 2.9065, 2.093093], [2.9065, 0.0, 6.279278], [0.0, 2.9065, 6.279278]]}, "structure_after_relaxing_A": {"symbols": ["O", "O", "O", "O", "O", "O", "O", "O", "O", "O", "O", "O", "Zr", "Zr", "Zr", "Zr", "Ba", "Sr", "Ba", "Sr"], "cell": [[5.813, 0.0, 0.0], [0.0, 5.813, 0.0], [0.0, 0.0, 8.39331]], "positions": [[1.253667, 1.652833, 8.100313], [4.188605, 1.282079, -3.7e-05], [1.624395, 4.530921, 8.393346], [4.559333, 4.160167, 0.292997], [0.158132, 0.248685, 2.098327], [2.657525, 2.748139, 2.098327], [1.253667, 1.652833, 4.489652], [4.188605, 1.282079, 4.196692], [1.624395, 4.530921, 4.196618], [4.559333, 4.160167, 3.903658], [5.654868, -0.248685, 6.294982], [3.155475, 3.064861, 6.294982], [-0.0, -0.0, 0.0], [2.9065, 2.9065, 0.0], [-0.0, -0.0, 4.196655], [2.9065, 2.9065, 4.196655], [2.95275, -0.046849, 2.098327], [0.054016, 2.852518, 2.098327], [2.86025, 0.046849, 6.294982], [-0.054016, 2.960482, 6.294982]]}}], "superlattice": {"thicknesses_A": {"Ba₀.₅Sr₀.₅Hf₀.₅Sn₀.₅O₃": 22.6, "Ba₀.₅Sr₀.₅ZrO₃": 27.3}, "atoms_held": [1, 3, 6, 8, 11, 14, 17, 20, 23, 26, 29, 31, 34, 36, 39, 42, 45, 48, 51, 53, 56, 59, 63, 66, 70, 73, 76, 79, 82, 85, 89, 92, 95, 98, 102, 105, 108, 111, 115, 118], "structure_before_relaxing_A": {"symbols": ["O", "O", "O", "O", "O", "O", "O", "O", "O", "O", "O", "O", "O", "O", "O", "O", "O", "O", "O", "O", "O", "O", "O", "O", "O", "O", "O", "O", "O", "O", "O", "O", "O", "Hf", "Hf", "Hf", "Sn", "Sn", "Sn", "Sn", "Sn", "Hf", "Hf", "Hf", "Ba", "Ba", "Ba", "Sr", "Sr", "Sr", "Ba", "Ba", "Sr", "Sr", "Sr", "O", "O", "O", "O", "O", "O", "O", "O", "O", "O", "O", "O", "O", "O", "O", "O", "O", "O", "O", "O", "O", "O", "O", "O", "O", "O", "O", "O", "O", "O", "O", "O", "O", "O", "O", "O", "O", "O", "O", "Zr", "Zr", "Zr", "Zr", "Zr", "Zr", "Zr", "Zr", "Zr", "Zr", "Zr", "Zr", "Zr", "Ba", "Ba", "Ba", "Sr", "Sr", "Sr", "Ba", "Ba", "Ba", "Ba", "Sr", "Sr", "Sr"], "cell": [[5.813, 0.0, 0.0], [0.0, 5.813, 0.0], [0.000787, 0.001763, 49.889734]], "positions": [[1.368241, 1.549467, 49.653045], [1.367741, 1.548345, 7.985666], [1.368027, 1.548986, 16.208021], [4.307241, 1.409521, 8.225433], [4.307527, 1.410162, 16.447788], [1.506831, 4.405883, 49.886656], [1.506331, 4.404761, 8.219277], [1.506617, 4.405402, 16.441632], [4.445832, 4.265937, 8.459044], [4.446118, 4.266578, 16.681399], [0.14086, 0.200669, 2.061279], [0.141146, 0.20131, 10.283634], [0.141432, 0.201951, 18.505989], [2.700374, 2.771075, 2.049877], [2.70066, 2.771716, 10.272232], [2.700946, 2.772357, 18.494587], [1.357744, 1.540589, 4.347872], [1.35803, 1.54123, 12.570227], [1.358316, 1.541871, 20.792582], [4.314238, 1.399557, 4.105598], [4.314524, 1.400198, 12.327953], [4.31481, 1.400839, 20.550308], [1.499048, 4.414083, 4.116758], [1.499334, 4.414724, 12.339113], [1.49962, 4.415365, 20.561468], [4.455542, 4.273052, 3.874483], [4.455828, 4.273693, 12.096838], [4.456114, 4.274334, 20.319193], [5.672426, 5.612971, 6.161077], [5.672712, 5.613612, 14.383432], [3.112912, 3.042566, 6.172479], [3.113198, 3.043207, 14.394834], [3.113484, 3.043848, 22.617189], [-0.0, 0.0, -0.0], [0.000286, 0.000641, 8.222355], [0.000572, 0.001282, 16.44471], [2.906786, 2.907141, 8.222355], [2.907072, 2.907782, 16.44471], [0.000143, 0.00032, 4.111178], [0.000429, 0.000961, 12.333533], [0.000715, 0.001602, 20.555888], [2.906643, 2.90682, 4.111178], [2.906929, 2.907461, 12.333533], [2.907215, 2.908102, 20.555888], [2.92547, 5.793857, 2.055467], [2.925756, 5.794498, 10.277822], [2.926042, 5.795139, 18.500177], [0.028342, 2.876463, 2.055454], [0.028628, 2.877104, 10.277809], [0.028914, 2.877745, 18.500164], [2.887816, 0.019784, 6.166889], [2.888102, 0.020425, 14.389244], [5.784944, 2.937178, 6.166901], [5.78523, 2.937819, 14.389256], [5.785516, 2.93846, 22.611611], [1.254454, 1.654596, 24.416807], [1.254454, 1.654596, 32.810117], [1.254454, 1.654596, 41.203427], [4.189392, 1.283842, 24.709767], [4.189392, 1.283842, 33.103077], [4.189392, 1.283842, 41.496387], [4.189392, 1.283842, 49.889697], [1.625182, 4.532684, 24.70984], [1.625182, 4.532684, 33.10315], [1.625182, 4.532684, 41.49646], [4.56012, 4.16193, 25.002801], [4.56012, 4.16193, 33.396111], [4.56012, 4.16193, 41.789421], [4.559333, 4.160167, 0.292997], [0.158918, 0.250448, 26.808131], [0.158918, 0.250448, 35.201441], [0.158918, 0.250448, 43.594751], [2.658312, 2.749902, 26.808131], [2.658312, 2.749902, 35.201441], [2.658312, 2.749902, 43.594751], [1.254454, 1.654596, 29.199456], [1.254454, 1.654596, 37.592766], [1.254454, 1.654596, 45.986076], [4.189392, 1.283842, 28.906496], [4.189392, 1.283842, 37.299806], [4.189392, 1.283842, 45.693116], [1.625182, 4.532684, 28.906422], [1.625182, 4.532684, 37.299732], [1.625182, 4.532684, 45.693042], [4.56012, 4.16193, 28.613462], [4.56012, 4.16193, 37.006772], [4.56012, 4.16193, 45.400082], [5.655654, 5.566078, 22.611476], [5.655654, 5.566078, 31.004786], [5.655654, 5.566078, 39.398096], [5.655654, 5.566078, 47.791406], [3.156262, 3.066624, 31.004786], [3.156262, 3.066624, 39.398096], [3.156262, 3.066624, 47.791406], [0.000786, 0.001763, 24.709804], [0.000786, 0.001763, 33.103114], [0.000786, 0.001763, 41.496424], [2.907286, 2.908263, 24.709804], [2.907286, 2.908263, 33.103114], [2.907286, 2.908263, 41.496424], [2.9065, 2.9065, 0.0], [0.000786, 0.001763, 28.906459], [0.000786, 0.001763, 37.299769], [0.000786, 0.001763, 45.693079], [2.907286, 2.908263, 28.906459], [2.907286, 2.908263, 37.299769], [2.907286, 2.908263, 45.693079], [2.953536, 5.767914, 26.808131], [2.953536, 5.767914, 35.201441], [2.953536, 5.767914, 43.594751], [0.054802, 2.854281, 26.808131], [0.054802, 2.854281, 35.201441], [0.054802, 2.854281, 43.594751], [2.861036, 0.048612, 22.611476], [2.861036, 0.048612, 31.004786], [2.861036, 0.048612, 39.398096], [2.861036, 0.048612, 47.791406], [5.75977, 2.962245, 31.004786], [5.75977, 2.962245, 39.398096], [5.75977, 2.962245, 47.791406]]}, "structure_after_relaxing_A": {"symbols": ["O", "O", "O", "O", "O", "O", "O", "O", "O", "O", "O", "O", "O", "O", "O", "O", "O", "O", "O", "O", "O", "O", "O", "O", "O", "O", "O", "O", "O", "O", "O", "O", "O", "Hf", "Hf", "Hf", "Sn", "Sn", "Sn", "Sn", "Sn", "Hf", "Hf", "Hf", "Ba", "Ba", "Ba", "Sr", "Sr", "Sr", "Ba", "Ba", "Sr", "Sr", "Sr", "O", "O", "O", "O", "O", "O", "O", "O", "O", "O", "O", "O", "O", "O", "O", "O", "O", "O", "O", "O", "O", "O", "O", "O", "O", "O", "O", "O", "O", "O", "O", "O", "O", "O", "O", "O", "O", "O", "O", "Zr", "Zr", "Zr", "Zr", "Zr", "Zr", "Zr", "Zr", "Zr", "Zr", "Zr", "Zr", "Zr", "Ba", "Ba", "Ba", "Sr", "Sr", "Sr", "Ba", "Ba", "Ba", "Ba", "Sr", "Sr", "Sr"], "cell": [[5.813, 0.0, 0.0], [0.0, 5.813, 0.0], [0.000787, 0.001763, 49.889734]], "positions": [[1.265212, 1.630323, 49.595566], [1.367741, 1.548345, 7.985666], [1.357167, 1.559494, 16.205879], [4.307241, 1.409521, 8.225433], [4.296599, 1.399782, 16.446876], [1.599794, 4.520545, 49.865357], [1.506331, 4.404761, 8.219277], [1.516559, 4.417253, 16.4444], [4.445832, 4.265937, 8.459044], [4.455172, 4.258216, 16.682037], [0.147062, 0.224408, 2.053966], [0.141146, 0.20131, 10.283634], [0.142013, 0.204647, 18.508736], [2.685113, 2.759923, 2.059244], [2.70066, 2.771716, 10.272232], [2.701447, 2.767283, 18.490651], [1.384031, 1.515064, 4.363323], [1.35803, 1.54123, 12.570227], [1.394476, 1.505225, 20.800249], [4.344362, 1.430845, 4.111414], [4.314524, 1.400198, 12.327953], [4.356, 1.441621, 20.557299], [1.468048, 4.384935, 4.113909], [1.499334, 4.414724, 12.339113], [1.45685, 4.372171, 20.557066], [4.428875, 4.300531, 3.868316], [4.455828, 4.273693, 12.096838], [4.418346, 4.310263, 20.310534], [5.670101, 5.610396, 6.159961], [5.672712, 5.613612, 14.383432], [3.113769, 3.048127, 6.17902], [3.113198, 3.043207, 14.394834], [3.12601, 3.051716, 22.619705], [-0.005708, 0.005623, -0.022112], [0.000286, 0.000641, 8.222355], [-1.8e-05, 0.002726, 16.44596], [2.906786, 2.907141, 8.222355], [2.906555, 2.908293, 16.444131], [0.002206, 0.003602, 4.10811], [0.000429, 0.000961, 12.333533], [-0.001547, 0.00015, 20.561271], [2.906529, 2.906544, 4.118328], [2.906929, 2.907461, 12.333533], [2.907561, 2.910224, 20.554896], [2.933024, 5.795206, 2.062829], [2.925756, 5.794498, 10.277822], [2.922437, 5.799143, 18.499914], [0.039796, 2.880096, 2.092032], [0.028628, 2.877104, 10.277809], [0.026889, 2.882678, 18.501197], [2.891158, 0.017207, 6.170178], [2.888102, 0.020425, 14.389244], [5.787903, 2.935077, 6.17195], [5.78523, 2.937819, 14.389256], [5.774489, 2.94234, 22.575047], [1.236488, 1.673194, 24.434757], [1.254454, 1.654596, 32.810117], [1.25575, 1.653942, 41.200292], [4.17222, 1.262185, 24.708747], [4.189392, 1.283842, 33.103077], [4.190858, 1.286897, 41.49384], [4.206218, 1.294963, 49.86542], [1.647039, 4.549835, 24.713655], [1.625182, 4.532684, 33.10315], [1.623169, 4.532445, 41.493091], [4.575845, 4.147269, 24.983248], [4.56012, 4.16193, 33.396111], [4.558154, 4.164837, 41.788568], [4.549545, 4.180133, 0.249791], [0.155302, 0.244898, 26.804229], [0.158918, 0.250448, 35.201441], [0.158718, 0.25354, 43.592134], [2.66577, 2.751703, 26.810332], [2.658312, 2.749902, 35.201441], [2.65559, 2.752068, 43.588516], [1.259331, 1.650544, 29.196293], [1.254454, 1.654596, 37.592766], [1.249745, 1.660196, 45.978914], [4.194297, 1.283508, 28.909781], [4.189392, 1.283842, 37.299806], [4.184837, 1.283753, 45.682539], [1.626567, 4.529466, 28.907965], [1.625182, 4.532684, 37.299732], [1.62267, 4.536074, 45.686605], [4.56323, 4.160413, 28.614326], [4.56012, 4.16193, 37.006772], [4.558996, 4.165314, 45.397369], [5.670234, 5.589855, 22.614774], [5.657673, 5.564925, 31.00432], [5.655654, 5.566078, 39.398096], [5.658287, 5.578157, 47.791598], [3.157729, 3.065682, 31.005422], [3.156262, 3.066624, 39.398096], [3.152152, 3.064626, 47.774111], [0.008249, 0.000813, 24.709145], [0.000786, 0.001763, 33.103114], [0.000645, 0.003111, 41.495], [2.909652, 2.901679, 24.71415], [2.907286, 2.908263, 33.103114], [2.906932, 2.909525, 41.493291], [2.906961, 2.915821, -0.026886], [0.003418, -0.000335, 28.906935], [0.000786, 0.001763, 37.299769], [5.6e-05, 0.006504, 45.689225], [2.911149, 2.906964, 28.907986], [2.907286, 2.908263, 37.299769], [2.906064, 2.91091, 45.682687], [2.959477, 5.764611, 26.810446], [2.953536, 5.767914, 35.201441], [2.95322, 5.769999, 43.589461], [0.060567, 2.852054, 26.803256], [0.054802, 2.854281, 35.201441], [0.05399, 2.856536, 43.592934], [2.880025, 0.024693, 22.609743], [2.861776, 0.047698, 31.0056], [2.861036, 0.048612, 39.398096], [2.860302, 0.052152, 47.781642], [5.761389, 2.961067, 31.002903], [5.75977, 2.962245, 39.398096], [5.762164, 2.967697, 47.794683]]}}, "run_times": ["r²SCAN relaxation of a strained layer in the DFT code, 4 runs (20 atoms): 44 to 149 s each on 16 vCPUs (AMD EPYC, Intel Xeon).", "r²SCAN bands and permittivity of a strained layer in the DFT code, 2 runs (20 atoms): 97 to 181 s each on 16 vCPUs (AMD EPYC, Intel Xeon).", "r²SCAN, HSE06, dielectric-dependent hybrid and spin–orbit levels of a strained layer in the DFT code, 2 runs (20 atoms): 206 to 443 s each on 16 vCPUs (AMD EPYC, Intel Xeon).", "r²SCAN relaxation of the superlattice (120 atoms): 369 s on 16 vCPUs (Intel Xeon)."]}